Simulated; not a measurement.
{"formula": "CsScUSe5", "space_group": "Cmcm", "property": "effective masses", "method": {"name": "r²SCAN+rVV10 without spin–orbit coupling or phonons, as the bare bands' conductivity masses, averaged over each edge's carriers at 300 K", "program": "The DFT code and BoltzTraP2 26.3.1"}, "notes": ["A carrier's mass is the harmonic mean over directions.", "The distance to the next band is the least at one k-point, among the states within 0.1 eV of the edge.", "The masses are averaged over magnetic domains.", "The moments are held in their order, which a real crystal may have lost at 300 K. Another order, even of nearly the same energy, can halve or double a heavy mass.", "Values are capped at 50 mₑ. A heavier mass is only rough, and the interpolation's noise can make it far too light.", "In reality an actinide's 5f bands are much changed by spin–orbit coupling and by correlation, which are left out, so the figures for any edge that is made of them are only a rough guide.", "The remaining notes are on the crystal's structure and ground state.", "A partly filled 5f shell has several states in r²SCAN, and a calculation can end in one that is up to 0.1 eV per atom above the lowest, with another gap and another ranking of the magnetic orders.", "The ground state's moments on uranium are the spins alone, without the orbital moments that spin–orbit coupling brings. The real moments on uranium, and their order, may be quite different, or they may vanish.", "r²SCAN puts the filled 5f levels of uranium too high and the empty ones too low, so the real gap may be much wider than r²SCAN's.", "r²SCAN+rVV10 can choose the wrong magnetic order, or give one to a crystal that really has none."], "caution": "Some of these results are doubtful; see the notes after them.", "values": {"electron_mass_mₑ": 6.0, "electron_masses_by_direction_mₑ": {"along c": 4.4, "along a": 4.6, "along b": 18}, "electron_density_of_states_mass_mₑ": 5.4, "effective_density_of_conduction_states_at_300_K_per_cm3": 3.1e+20, "distance_to_the_next_conduction_band_of_its_spin_eV": 0.0, "hole_mass_mₑ": 27, "hole_masses_by_direction_mₑ": {"along c": 12, "along a": 40, "along b": "over 50"}, "hole_density_of_states_mass_mₑ": 12, "effective_density_of_valence_states_at_300_K_per_cm3": 1.1e+21, "distance_to_the_next_valence_band_of_its_spin_eV": 0.0}, "structure": {"cell": {"a": 4.016, "b": 21.453, "c": 10.66}, "sites": [["Cs", "4c", 0, 0.1605, 0.25], ["Sc", "4a", 0, 0, 0], ["U", "4c", 0, 0.382, 0.25], ["Se", "4c", 0, 0.9794, 0.25], ["Se", "8f", 0, 0.2018, 0.6391], ["Se", "8f", 0, 0.4152, 0.5162]], "relaxed_in": "r²SCAN+rVV10", "starting_structure": "a calculated one from the Materials Project"}, "ground_state": {"method": "r²SCAN+rVV10", "program": "dft", "energy_above_hull_meV_per_atom": 0, "magnetic_order": "antiferromagnetic"}, "notes_on_the_results": {"notes": ["Holes: 12.3 mₑ along c, 40.2 along a and 190 along b, with a harmonic mean of 27.0. Their density-of-states mass, with all bands and valleys, is 12.2 mₑ. At the edge's own wavevector, the next band of its spin lies 0.11 eV lower. Among the states within 0.1 eV of the edge, that vertical distance falls to zero.", "The gap of these bands, 0.74 eV, is well under HSE06's, 2.06, so their edges may be other states than the real ones, or have other shapes.", "The magnetic cell is twice as large as the crystal's primitive cell. That folds the bands, so the next band can be the same one, brought from another wavevector."], "on_the_method": {"known_error": "We have no test on magnets or on bands as narrow as its electrons' and holes', whose masses depend strongly on the functional, and whose real carriers often hop as small polarons."}}, "run_times": {"this_property": ["r²SCAN+rVV10 single point with band energies, 5 runs (32 atoms, 40 k-points, spin-polarised): from 3.1 min (bands at 22 k-points) to 13 min (bands at 320 k-points) on 16 vCPUs (AMD EPYC), summing to 41 min.", "BoltzTraP2, band interpolation and Boltzmann transport (32 atoms, 18 bands, 265 irreducible k-points): 4 s on 4 vCPUs (Intel Xeon).", "Together these used 11 vCPU-hours."]}}